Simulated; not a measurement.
{"formula": "HgCr2S4", "space_group": "Fd-3m", "property": "the optical frequencies, with the atoms that move in each", "method": {"name": "lattice dynamics at Γ, starting from the crystal as relaxed in PBE+U (U = 2.8 eV on Cr)", "program": "our DFT code", "run_in": "PBE+U", "as_run": ["Our DFT code calculated the vibrations at Γ by perturbation theory in PBE+U, for the relaxed crystal, in its magnetic order."], "in_general": "The harmonic frequencies at the zone centre of the primitive cell are calculated in the ground state's own method and magnetic order, for a metal or an insulator. They leave out the longitudinal shift, anharmonicity and the rest of the zone, so they can't show that a crystal is stable. Against 15 or more crystals' measurements, r²SCAN's and HSE06's highest frequency was typically 2 or 3% off, more if soft. Our DFT code gives the force constants, or VASP the forces on displaced atoms, from which our own scripts take them. The scripts impose the crystal's symmetry and the acoustic sum rule, and find the modes."}, "notes": ["Our DFT code calculated the vibrations at Γ by perturbation theory in PBE+U, for the relaxed crystal, in its magnetic order."], "values": {"lowest_optical_vibration_at_Γ_in_cm⁻¹": 61, "highest_vibration_at_Γ_without_the_longitudinal_shift_in_cm⁻¹": 353}, "structure": {"origin_choice": 2, "cell": {"a": 10.41}, "sites": [["Hg", "8a", 0.125, 0.125, 0.125], ["Cr", "16d", 0.5, 0.5, 0.5], ["S", "32e", 0.2662, 0.2662, 0.2662]], "relaxed_in": "PBE+U (U = 2.8 eV on Cr)", "starting_structure": "a calculated one from the Materials Project"}, "notes_on_the_results": {"notes": ["Optical vibrations at Γ in cm⁻¹, each with the element that has the largest share of its kinetic energy: 61 (×3, 97% Hg), 70 (×3, 48% Hg), 125 (×3, 54% Cr), 198 (×2, 72% Cr), 219 (×3, 59% Cr), 225 (×3, 100% S), 240 (×2, 100% S), 250 (×3, 99% S), 287 (×2, 72% S), 289 (79% Cr), 295 (×3, 54% S), 306 (×3, 98% S), 321 (×3, 52% Cr), 346 (×3, 60% S), 352 (100% S), 353 (79% S). In a polar crystal these are the transverse frequencies.", "Each element's frequency in cm⁻¹, if one of its atoms moved in every primitive cell, all in step, with the other atoms held, as a root mean square over sites and directions: Hg 75, Cr 247 and S 266. The root mean square of all the frequencies at Γ, with the three acoustic ones as zero, is 242 cm⁻¹."]}, "run_times": {"this_calculation": ["Our DFT code, PBE+U DFPT Γ-point phonons with their ground state (14 atoms, 5×5×5 k-mesh, spin-polarised): 2.6 min on 16 vCPUs (Intel Xeon)."]}}